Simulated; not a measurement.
{"guest": "H", "face": "Mo(321)", "about": "H on the face and between the atoms under it. That bears on whether it gathers at the face of a growing film of Mo, or is buried in it. The face was cut from the crystal with a = 3.15 Å. It has narrow (110) terraces, between close-packed steps.", "coverage": "8 H atoms in the cell, or 14.4 on each nm². One goes under the face while the others stay on their sites.", "method": "Plane-wave PAW DFT in VASP 6.6.1, with its usual datasets at 450 eV. rev-vdW-DF2 made the structures, from the proposals of the learned potential PET-MAD. RPBE, BEEF-vdW and r²SCAN+rVV10 are single points on those, with all lengths scaled to each one's own lattice. The face is an ideal one, in a small cell with no other defect, and energies are electronic unless they say otherwise. The slab is Mo39, 9.9 Å thick with its lowest 12 atoms held, in a cell of 0.56 nm² by 23.6 Å. Its k-mesh is 3×3 for structures and 4×5 shifted for energies, which are extrapolated from a Gaussian smearing of 0.2 eV, and have a dipole correction. The slab's runs have no spin, and each state was tested for a magnet from one start in rev-vdW-DF2. Against rev-vdW-DF2's, lengths are +0.9% in RPBE, +0.6% in BEEF-vdW, +0.0% in r²SCAN+rVV10. A depth is measured from the surface that a ball of radius 4 Å traces as it rolls over the film's nuclei. An atom is on the face where that is negative, shallow down to 2.15 Å, and deep from there to 4.3 Å.", "search": "PET-MAD relaxed 64 layers on the lone atom's sites, and DFT 3 of them. The layer is the lowest whose atoms all stay apart and on the face. The atom that goes under is PET-MAD's most weakly bound, among those whose removal moves no other by over 0.9 Å, if there are any. PET-MAD relaxed 480 starts of that atom, on the face and under it, and found 121 minima that leave the other atoms on their sites. DFT relaxed the lowest few of each zone, and also started in up to three shallow holes where PET-MAD has no minimum. A zone's state is the lowest that ended there. Any structure in which whole planes of the film had slid was set aside, even if lower, since these values are for the unfaulted film. PET-MAD then tried 96 bands between near minima, and 48 pushes of the atom. A top is the highest saddle that DFT converged on the lowest route that was found between two states, and was followed down on both sides. A route may begin at any site on the face whose depth is less than −0.8 Å, since moves along the face are taken to be easier. A lower state or route may exist, and a hop this near the face needn't have the bulk's barrier.", "known_errors": ["Our check against measurements, mostly quoted ones, had only lone atoms in pure metals, with no halogen and only two on a lattice site. It added the interstitials' zero-point energies. For the deepest H's energy against the enthalpy of solution in the bulk, in 14 cases (H), rev-vdW-DF2 was off by a mean 0.11 eV (24% of their mean size), and by 21% in the changes between them, which met our mark. The first figure is 42% in RPBE, 52% in BEEF-vdW and 23% in r²SCAN+rVV10. For the face's state against the deepest, beside the enthalpy of segregation, in 15 cases (C, S, Si and H), rev-vdW-DF2 was off by a mean 0.29 eV (23% of their mean size), and by 56% in the changes between them, which missed our mark. The first figure is 25% in RPBE, 25% in BEEF-vdW and 30% in r²SCAN+rVV10. Those on a lattice site were off by 0.70 eV (50%) and 0.75 eV (79%), against measurements that we had marked beforehand as weak.", "For the barriers against measured ones, most of which are of diffusion in the bulk and were set beside the inner hop's, in 15 cases (C, H, N and O), rev-vdW-DF2 was off by a mean 0.24 eV (18% of their mean size), and by 34% in the changes between them, which missed our mark. The first figure is 17% in RPBE, 19% in BEEF-vdW and 19% in r²SCAN+rVV10.", "In random samples, the differences between a case's states and tops moved by a mean 0.01 eV (1% of their mean size) and at most 0.10 eV, in 174 cases, with two more k-points each way in rev-vdW-DF2. Lone atoms' formation energies then moved by a mean 0.01 eV (1% of their mean size) and at most 0.14 eV, in 171 cases. The Bader charges' grid wasn't tested.", "Our DFT code, a second code with its own datasets, differed on the energies between states and tops by a mean 0.02 eV (1% of their mean size) and at most 0.14 eV, in 122 cases, and in r²SCAN+rVV10 by a mean 0.02 eV (1% of their mean size) and at most 0.15 eV, in 122 cases. It didn't repeat the formation energies.", "On lattice sites, a larger slab moved those differences in rev-vdW-DF2 by a mean 0.11 eV (13% of their mean size) and at most 0.53 eV, in 18 cases, and the formation energies by a mean 0.09 eV (5% of their mean size) and at most 0.59 eV, in 20 cases.", "Between the atoms, a larger slab moved those differences in rev-vdW-DF2 by a mean 0.08 eV (4% of their mean size) and at most 0.37 eV, in 9 cases, and the formation energies by a mean 0.05 eV (4% of their mean size) and at most 0.20 eV, in 9 cases.", "With three times the starts, on the same potential, 1 of 119 states and 1 of 15 tops were new or over 0.05 eV lower."], "states": {"on the face": {"mean_formation_energy_eV": {"from": "½ H2, in the gas", "rev-vdW-DF2": -0.65, "RPBE": -0.52, "BEEF-vdW": -0.51, "r²SCAN+rVV10": -0.75, "range": "0.24 eV, 40% of their mean size", "signs": "agree"}, "in_rev-vdW-DF2": {"depth_Å": -1.47, "height_over_the_clean_face's_outermost_atoms_Å": 0.65, "nearest_neighbours_Å": {"Mo": [1.9, 2.0, 2.11]}, "nearest_other_guest_Å": 2.62, "bader_charge_e": -0.4, "largest_move_of_a_film_atom_Å": 0.17, "strain_energy_of_the_film_without_its_guests_on_the_structures_mesh_eV": 0.32, "wavenumbers_cm-1": "570 875 1270", "it_and_its_neighbours_Å": "H 0.00 0.00 0.65; Mo 1.30 -0.34 -0.69; Mo -1.45 -0.37 -0.68; Mo 0.35 2.01 0.11; H 1.12 -2.64 0.05; H 2.75 0.13 0.64; H 1.71 2.40 1.39; H -2.71 0.18 0.64; H -0.11 -4.42 1.39; H -1.71 -2.33 -0.08; H -1.00 2.30 1.40"}}, "shallow": {"energy_over_that_on_the_face_eV": {"rev-vdW-DF2": 0.84, "RPBE": 0.8, "BEEF-vdW": 0.82, "r²SCAN+rVV10": 0.87, "range": "0.07 eV, 8% of their mean size", "signs": "agree"}, "in_rev-vdW-DF2": {"depth_Å": 0.07, "height_over_the_clean_face's_outermost_atoms_Å": -1.33, "nearest_neighbours_Å": {"Mo": [1.81, 1.82, 1.84, 1.94]}, "nearest_other_guest_Å": 2.41, "bader_charge_e": -0.5, "largest_move_of_a_film_atom_Å": 0.22, "strain_energy_of_the_film_without_its_guests_on_the_structures_mesh_eV": 0.68, "wavenumbers_cm-1": "784 1364 1766", "it_and_its_neighbours_Å": "H 0.00 0.00 -1.33; Mo 1.39 0.94 -0.67; Mo -0.51 -1.74 -1.44; Mo -1.49 0.87 -0.70; Mo 0.47 0.33 -3.19; H 1.09 -1.67 0.02; H 2.81 1.25 0.71; H 1.72 3.44 1.49; H -2.69 1.28 0.69; H -0.08 -3.39 1.46; H -1.68 -1.61 0.04; H -0.99 3.45 1.46"}}, "deep": {"energy_over_that_on_the_face_eV": {"rev-vdW-DF2": 1.06, "RPBE": 1.01, "BEEF-vdW": 1.04, "r²SCAN+rVV10": 1.09, "range": "0.08 eV, 8% of their mean size", "signs": "agree"}, "in_rev-vdW-DF2": {"depth_Å": 3.86, "height_over_the_clean_face's_outermost_atoms_Å": -4.85, "nearest_neighbours_Å": {"Mo": [1.84, 1.85, 1.85, 1.85]}, "nearest_other_guest_Å": 5.18, "bader_charge_e": -0.48, "largest_move_of_a_film_atom_Å": 0.23, "strain_energy_of_the_film_without_its_guests_on_the_structures_mesh_eV": 0.53, "wavenumbers_cm-1": "1011 1437 1505", "it_and_its_neighbours_Å": "H 0.00 0.00 -4.85; Mo 0.43 0.21 -6.63; Mo -1.42 0.74 -3.93; Mo -0.47 -1.79 -4.83; Mo 1.42 0.74 -3.92; H 3.78 1.21 0.06; H 0.94 -2.71 0.68; H -0.13 -0.56 1.49; H 0.03 4.09 0.64; H 2.62 -0.58 1.45; H 1.03 1.21 0.08; H -2.84 -0.62 1.47"}}}, "barriers": {"rates": "By transition-state theory for one atom, at kT/h over the highest in free energy of the top and the two states, with no tunnelling or count of equivalent paths. Only that atom vibrates, harmonically and as in rev-vdW-DF2, with modes under 50 cm⁻¹ raised to that. At a top it has the two modes across its own motion.", "°C": [200, 300, 400], "from the face to the shallow state": {"route": "PET-MAD's route has 1 saddle. DFT tried the tops of 2 routes.", "inward": {"barrier_eV": {"rev-vdW-DF2": 0.85, "RPBE": 0.8, "BEEF-vdW": 0.82, "r²SCAN+rVV10": 0.88, "range": "0.08 eV, 10% of their mean size"}, "rev-vdW-DF2_zero_point_change_to_the_top_eV": 0.04, "rev-vdW-DF2_prefactor_at_300_°C_per_s": "8.0e+12", "log10_rate_constant_per_s": {"rev-vdW-DF2": [3.1, 4.9, 6.1], "RPBE": [3.6, 5.3, 6.5], "BEEF-vdW": [3.4, 5.1, 6.3], "r²SCAN+rVV10": [2.8, 4.6, 5.9], "range": [0.8, 0.7, 0.6]}}, "outward": {"barrier_eV": {"rev-vdW-DF2": 0.01, "RPBE": 0.0, "BEEF-vdW": 0.0, "r²SCAN+rVV10": 0.01, "range": "0.01 eV, of values near zero"}, "rev-vdW-DF2_zero_point_change_to_the_top_eV": -0.03, "rev-vdW-DF2_prefactor_at_300_°C_per_s": "1.0e+13", "log10_rate_constant_per_s": {"rev-vdW-DF2": [13.0, 13.1, 13.1], "RPBE": [13.0, 13.1, 13.1], "BEEF-vdW": [13.0, 13.1, 13.1], "r²SCAN+rVV10": [13.0, 13.1, 13.1], "range": [0.0, 0.0, 0.0]}}, "top_in_rev-vdW-DF2": {"depth_Å": -0.14, "height_over_the_clean_face's_outermost_atoms_Å": -1.13, "nearest_neighbours_Å": {"Mo": [1.79, 1.8, 1.83, 2.12]}, "nearest_other_guest_Å": 2.3, "bader_charge_e": -0.49, "largest_move_of_a_film_atom_Å": 0.22, "strain_energy_of_the_film_without_its_guests_on_the_structures_mesh_eV": 0.7, "wavenumbers_cm-1": "1428 1934", "it_and_its_neighbours_Å": "H 0.00 0.00 -1.13; Mo 1.39 1.02 -0.67; Mo -0.53 -1.69 -1.46; Mo -1.50 0.95 -0.71; Mo 0.45 0.38 -3.17; H 1.13 -1.62 0.04; H 2.82 1.31 0.72; H 1.71 3.49 1.49; H -2.69 1.35 0.69; H -0.09 -3.31 1.46; H -1.70 -1.57 0.02; H -0.99 3.52 1.46"}, "minima_on_its_two_sides_in_rev-vdW-DF2": {"outer": {"is": "on the face", "depth_Å": -1.31, "eV_against_the_top_on_the_structures_mesh": -0.74}, "inner": {"is": "shallow", "depth_Å": 0.05, "eV_against_the_top_on_the_structures_mesh": -0.01}}}, "from the shallow state to the deep state": {"route": "PET-MAD's route has 9 saddles, of which DFT tried the highest 4. DFT tried the tops of 2 routes.", "inward": {"barrier_eV": {"rev-vdW-DF2": 0.48, "RPBE": 0.48, "BEEF-vdW": 0.49, "r²SCAN+rVV10": 0.5, "range": "0.02 eV, 4% of their mean size"}, "rev-vdW-DF2_zero_point_change_to_the_top_eV": -0.04, "rev-vdW-DF2_prefactor_at_300_°C_per_s": "1.0e+13", "log10_rate_constant_per_s": {"rev-vdW-DF2": [8.2, 9.1, 9.7], "RPBE": [8.2, 9.1, 9.7], "BEEF-vdW": [8.1, 9.0, 9.6], "r²SCAN+rVV10": [8.0, 8.9, 9.6], "range": [0.2, 0.2, 0.1]}}, "outward": {"barrier_eV": {"rev-vdW-DF2": 0.27, "RPBE": 0.27, "BEEF-vdW": 0.27, "r²SCAN+rVV10": 0.28, "range": "0.01 eV, 4% of their mean size"}, "rev-vdW-DF2_zero_point_change_to_the_top_eV": -0.04, "rev-vdW-DF2_prefactor_at_300_°C_per_s": "1.1e+13", "log10_rate_constant_per_s": {"rev-vdW-DF2": [10.5, 11.0, 11.4], "RPBE": [10.5, 11.0, 11.4], "BEEF-vdW": [10.5, 11.0, 11.4], "r²SCAN+rVV10": [10.4, 10.9, 11.3], "range": [0.1, 0.1, 0.1]}}, "top_in_rev-vdW-DF2": {"depth_Å": 2.4, "height_over_the_clean_face's_outermost_atoms_Å": -3.28, "nearest_neighbours_Å": {"Mo": [1.77, 1.77, 1.83]}, "nearest_other_guest_Å": 3.72, "bader_charge_e": -0.47, "largest_move_of_a_film_atom_Å": 0.23, "strain_energy_of_the_film_without_its_guests_on_the_structures_mesh_eV": 0.61, "wavenumbers_cm-1": "1317 2012", "it_and_its_neighbours_Å": "H 0.00 0.00 -3.28; Mo -1.39 0.81 -4.03; Mo 0.53 -1.32 -2.21; Mo 1.48 0.79 -4.00; H 3.82 1.26 0.04; H 1.00 -2.68 0.68; H -0.08 -0.56 1.49; H 0.09 4.10 0.64; H 2.70 -0.57 1.44; H 1.08 1.25 0.06; H -2.78 -0.58 1.45"}, "minima_on_its_two_sides_in_rev-vdW-DF2": {"outer": {"is": "shallow", "depth_Å": 1.82, "eV_against_the_top_on_the_structures_mesh": -0.18}, "inner": {"is": "deep", "depth_Å": 2.99, "eV_against_the_top_on_the_structures_mesh": -0.21}}}}, "run_times": ["rev-vdW-DF2 single points on a crystal at several volumes in VASP (1 atoms): 353 s on 16 vCPUs (AMD EPYC).", "RPBE single points on a crystal at several volumes in VASP (1 atoms): 25 s on 16 vCPUs (AMD EPYC).", "BEEF-vdW single points on a crystal at several volumes in VASP (1 atoms): 420 s on 16 vCPUs (AMD EPYC).", "r²SCAN+rVV10 single points on a crystal at several volumes in VASP (1 atoms): 94 s on 16 vCPUs (AMD EPYC).", "a search with the learned potential PET-MAD, 9 runs (39 to 47 atoms): 18 to 1,416 s each on 16 vCPUs (AMD EPYC, Intel Xeon).", "rev-vdW-DF2 relaxation of a slab in VASP, with the learned potential PET-MAD choosing the steps, 21 runs (39 to 47 atoms): 495 to 2,569 s each on 16 vCPUs (AMD EPYC, Intel Xeon).", "rev-vdW-DF2 single point on a slab in VASP, with Bader's charges by critic2, 10 runs (39 to 47 atoms): 489 to 859 s each on 16 vCPUs (AMD EPYC, Intel Xeon).", "RPBE, BEEF-vdW and r²SCAN+rVV10 single points on a slab in VASP, 6 runs (39 to 47 atoms): 2,757 to 3,392 s each on 16 vCPUs (AMD EPYC, Intel Xeon).", "rev-vdW-DF2 test for spin in VASP (39 atoms): 1,044 s on 16 vCPUs (AMD EPYC).", "rev-vdW-DF2 test for spin, force constants of a guest, and single point without it in VASP, 5 runs (47 atoms): 1,763 to 3,043 s each on 16 vCPUs (AMD EPYC).", "rev-vdW-DF2 search for a saddle in VASP, with the learned potential PET-MAD choosing the steps, 7 runs (47 atoms): 1,122 to 1,788 s each on 16 vCPUs (AMD EPYC, Intel Xeon).", "rev-vdW-DF2 relaxations from a saddle's two sides in VASP, with the learned potential PET-MAD choosing the steps, 2 runs (47 atoms): 2,125 to 2,224 s each on 16 vCPUs (AMD EPYC).", "rev-vdW-DF2 relaxation of a molecule, and its single points in four functionals, in VASP (2 atoms): 132 s on 16 vCPUs (AMD EPYC)."]}